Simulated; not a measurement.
{"material": "amorphous Hf₀.₅Si₀.₅O₁.₇₁N₀.₁₉ on 4H-SiC", "family": "amorphous insulators on GaN and silicon carbide", "design": {"channel": "4H-SiC", "host": "Hf", "guest": "Si", "share": 0.5, "nitrogen": 0.1}, "what": "one cell of amorphous Hf₀.₅Si₀.₅O₁.₇₁N₀.₁₉", "formula": "Hf19N8O64Si19", "method": "Quenched from the melt with the learned potential PET-MAD, which also gave the vibrations, and relaxed with its cell in r²SCAN (our DFT code). The gap with vibrations is from one snapshot, so its difference from the gap at rest is noisy. A gap is at Γ. It passes over one filled level for every 20 anions, and up to as many empty ones that are spread over fewer than ten atoms. The optical permittivity is from r²SCAN in VASP.", "check_against_measurements": {"summary": "Barriers for holes were compared with 18 photoemission values from three groups, mostly of simple oxides on GaN. A change of insulator within one group's values was 0.63 eV off, against 1.03 eV for predicting no change, but among the metal oxides alone it was hardly better than predicting no change. Barriers for electrons failed the same check (1.6 eV off, no better than no change), and oxynitrides, the interface's own dipole and the other properties are unchecked.", "properties": {"barrier for holes": {"bar": "missed, with an error in a change of 0.63 eV, where 0.5 was allowed and predicting no change gives 1.03", "least_change_taken_as_resolved": "0.65 eV"}}, "failed": {"barrier for electrons": "an error in a change of 1.63 eV, against a bar of 0.50 and 1.60 for predicting no change"}}, "known_limit": "Against 12 measured cases on GaN and SiC, ten of this method's conduction edges were within about 0.8 eV, as often high as low. MgO's was about 3 eV too low, and that of an oxide of Al and Ti 1.5 eV too high. So a change in the barrier for electrons between insulators was no better than predicting none.", "caveats": ["By our own rule, a cell is partly crystallised if its cations' strongest Bragg peak is over half a perfect crystal's. Glassy ones have 0.15 to 0.4 of it, and some lie between.", "The hybrid's gaps of these glasses can miss those of real films by about 2 eV either way. Silica's is 9.9 eV against a measured 8.9 (Afanas'ev and Stesmans, 2000), and MgO's barriers on GaN are 2.3 eV for holes and 0.1 for electrons, against a measured 1.2 and 2.8 (Supardan and colleagues, 2019)."], "quench_ps": 13.8, "partly_crystallised": false, "density_g_cm3": 5.474, "optical_permittivity_zz": 3.223, "gap_ev": {"r2scan": 4.269, "hse06": 5.18, "dielectric_dependent_pbe0": 6.444, "dielectric_dependent_pbe0_with_vibrations": 6.158}, "cations": {"Hf": {"anions_around": 5.789, "median_bond_angstrom": 2.094}, "Si": {"anions_around": 4.053, "median_bond_angstrom": 1.632}}, "largest_force_left_ev_angstrom": 0.043, "structure_from_learned_potential": {"lattice_angstrom": [[11.53, 0.0, 0.0], [0.0, 11.53, 0.0], [0.0, 0.0, 11.53]], "sites_fractional": [["Si", 0.735, 0.7764, 0.3539], ["O", 0.5849, 0.5201, 0.1488], ["O", 0.0591, 0.2505, 0.2824], ["Si", 0.8092, 0.3663, 0.9076], ["Hf", 0.5651, 0.2444, 0.8073], ["Si", 0.3771, 0.9564, 0.6776], ["O", 0.9678, 0.7997, 0.207], ["Si", 0.0344, 0.9333, 0.8788], ["Hf", 0.5111, 0.4007, 0.289], ["O", 0.7353, 0.4048, 0.0241], ["Hf", 0.5872, 0.5128, 0.7631], ["O", 0.123, 0.3376, 0.935], ["O", 0.4011, 0.7236, 0.2389], ["Hf", 0.86, 0.0929, 0.0153], ["Hf", 0.3698, 0.8178, 0.3855], ["Hf", 0.6968, 0.5471, 0.5073], ["O", 0.4245, 0.5248, 0.6254], ["O", 0.4113, 0.2384, 0.2891], ["Hf", 0.3448, 0.6718, 0.6925], ["O", 0.9119, 0.4123, 0.3239], ["O", 0.1036, 0.9609, 0.7595], ["O", 0.2579, 0.9444, 0.6018], ["N", 0.1989, 0.8579, 0.3636], ["Si", 0.8529, 0.7955, 0.1273], ["O", 0.1352, 0.4586, 0.2891], ["O", 0.8032, 0.9253, 0.0915], ["Hf", 0.0887, 0.4182, 0.7949], ["O", 0.6273, 0.4156, 0.6161], ["O", 0.8574, 0.7091, 0.0173], ["O", 0.101, 0.9596, 0.9995], ["O", 0.4783, 0.6419, 0.8023], ["O", 0.1068, 0.2849, 0.6913], ["N", 0.8947, 0.2558, 0.9446], ["O", 0.2768, 0.3494, 0.557], ["Si", 0.7097, 0.7794, 0.6974], ["Si", 0.625, 0.0202, 0.5965], ["O", 0.8419, 0.7416, 0.7244], ["O", 0.4578, 0.6692, 0.0299], ["O", 0.0549, 0.5958, 0.8124], ["O", 0.9979, 0.3913, 0.1125], ["Hf", 0.2243, 0.037, 0.3749], ["O", 0.5931, 0.8221, 0.067], ["O", 0.2463, 0.484, 0.7382], ["N", 0.399, 0.9938, 0.3794], ["Si", 0.2493, 0.4631, 0.2065], ["Si", 0.3952, 0.0662, 0.9063], ["O", 0.9132, 0.9965, 0.8836], ["O", 0.8182, 0.4134, 0.5249], ["O", 0.675, 0.0522, 0.2428], ["O", 0.0256, 0.7907, 0.8761], ["Hf", 0.8167, 0.0626, 0.3499], ["O", 0.3999, 0.8397, 0.7531], ["O", 0.0356, 0.8758, 0.5463], ["Hf", 0.3724, 0.2115, 0.1212], ["O", 0.6927, 0.1087, 0.9802], ["O", 0.4797, 0.0711, 0.1564], ["Si", 0.3464, 0.4135, 0.6603], ["O", 0.2876, 0.0827, 0.9966], ["O", 0.044, 0.1635, 0.0707], ["N", 0.1948, 0.0802, 0.1996], ["O", 0.4367, 0.3303, 0.7305], ["N", 0.015, 0.0291, 0.3354], ["O", 0.4585, 0.1882, 0.9379], ["Hf", 0.6184, 0.9937, 0.0836], ["N", 0.6329, 0.1445, 0.6809], ["O", 0.2676, 0.3455, 0.1305], ["O", 0.6478, 0.8086, 0.8205], ["O", 0.8188, 0.8885, 0.3764], ["O", 0.5938, 0.5258, 0.3785], ["Hf", 0.2962, 0.7078, 0.0694], ["Si", 0.1355, 0.7112, 0.8295], ["Si", 0.1328, 0.8873, 0.6418], ["Si", 0.0268, 0.382, 0.2486], ["O", 0.5358, 0.4271, 0.9177], ["O", 0.2816, 0.8765, 0.1008], ["Hf", 0.5254, 0.1053, 0.3345], ["Si", 0.2106, 0.9928, 0.0818], ["O", 0.3603, 0.0622, 0.7717], ["Hf", 0.8766, 0.6431, 0.8616], ["O", 0.3702, 0.7379, 0.5385], ["Hf", 0.6892, 0.2553, 0.54], ["O", 0.1673, 0.753, 0.6919], ["O", 0.4882, 0.9809, 0.6], ["O", 0.5943, 0.7873, 0.3449], ["Hf", 0.5029, 0.787, 0.9016], ["O", 0.7522, 0.7343, 0.215], ["O", 0.5898, 0.2838, 0.4022], ["Hf", 0.0232, 0.8609, 0.366], ["O", 0.9073, 0.4573, 0.8531], ["N", 0.2607, 0.7074, 0.895], ["O", 0.7868, 0.6771, 0.4368], ["O", 0.8504, 0.2179, 0.4499], ["O", 0.1792, 0.1556, 0.4975], ["O", 0.7113, 0.3372, 0.8102], ["O", 0.5292, 0.3214, 0.1217], ["Si", 0.0179, 0.2909, 0.0153], ["O", 0.6968, 0.8986, 0.6217], ["O", 0.7186, 0.5753, 0.8463], ["O", 0.4817, 0.9631, 0.9413], ["Si", 0.1532, 0.2768, 0.5574], ["Si", 0.0413, 0.1255, 0.2188], ["Hf", 0.5611, 0.695, 0.1824], ["O", 0.8871, 0.1258, 0.195], ["O", 0.6487, 0.6595, 0.6377], ["O", 0.363, 0.4806, 0.2868], ["Si", 0.9154, 0.3463, 0.448], ["O", 0.0452, 0.3491, 0.4968], ["N", 0.6647, 0.0785, 0.4668], ["O", 0.2198, 0.5687, 0.1213], ["Si", 0.5968, 0.4229, 0.044]]}, "structure_after_r2scan": {"lattice_angstrom": [[11.412, 0.235, -0.17], [0.235, 11.593, -0.259], [-0.17, -0.259, 11.617]], "sites_fractional": [["Si", 0.7412, 0.7746, 0.3484], ["O", 0.58, 0.5299, 0.1652], ["O", 0.0667, 0.2436, 0.2789], ["Si", 0.8078, 0.3738, 0.9217], ["Hf", 0.5922, 0.2226, 0.8303], ["Si", 0.3759, 0.9632, 0.6791], ["O", 0.9709, 0.8043, 0.1944], ["Si", 0.033, 0.9222, 0.8683], ["Hf", 0.5075, 0.4108, 0.2997], ["O", 0.7346, 0.4184, 0.0362], ["Hf", 0.5752, 0.4965, 0.7747], ["O", 0.1161, 0.3068, 0.9421], ["O", 0.4038, 0.7299, 0.229], ["Hf", 0.8572, 0.0889, 0.014], ["Hf", 0.3847, 0.8181, 0.3828], ["Hf", 0.7005, 0.5604, 0.516], ["O", 0.3949, 0.512, 0.6589], ["O", 0.4102, 0.2502, 0.2866], ["Hf", 0.357, 0.6833, 0.6845], ["O", 0.9094, 0.4034, 0.3281], ["O", 0.0932, 0.9507, 0.7492], ["O", 0.2573, 0.9367, 0.6023], ["N", 0.21, 0.8599, 0.3614], ["Si", 0.8509, 0.7995, 0.1184], ["O", 0.1263, 0.464, 0.2841], ["O", 0.7976, 0.9296, 0.0844], ["Hf", 0.0867, 0.3982, 0.8094], ["O", 0.6287, 0.4299, 0.6177], ["O", 0.8544, 0.7138, 0.0056], ["O", 0.1101, 0.9525, 0.9825], ["O", 0.4961, 0.6555, 0.7915], ["O", 0.0837, 0.2739, 0.6918], ["N", 0.8818, 0.2506, 0.9483], ["O", 0.2758, 0.3277, 0.5873], ["Si", 0.7128, 0.7909, 0.6918], ["Si", 0.6285, 0.0283, 0.5966], ["O", 0.8433, 0.735, 0.7156], ["O", 0.468, 0.6763, 0.0166], ["O", 0.0522, 0.5798, 0.7885], ["O", 0.9909, 0.379, 0.1171], ["Hf", 0.227, 0.0358, 0.3711], ["O", 0.5901, 0.8366, 0.0643], ["O", 0.2531, 0.4194, 0.7949], ["N", 0.4044, 0.9964, 0.3769], ["Si", 0.2422, 0.4766, 0.2076], ["Si", 0.3866, 0.079, 0.9048], ["O", 0.9091, 0.9874, 0.8832], ["O", 0.8219, 0.4164, 0.5327], ["O", 0.672, 0.0572, 0.2424], ["O", 0.0281, 0.7799, 0.8623], ["Hf", 0.816, 0.0612, 0.3523], ["O", 0.4003, 0.8502, 0.7563], ["O", 0.0371, 0.8659, 0.5331], ["Hf", 0.3794, 0.2286, 0.1153], ["O", 0.682, 0.1183, 0.9706], ["O", 0.4741, 0.0794, 0.1547], ["Si", 0.346, 0.3891, 0.6955], ["O", 0.2847, 0.0899, 0.0002], ["O", 0.031, 0.148, 0.0707], ["N", 0.1833, 0.059, 0.197], ["O", 0.4674, 0.3251, 0.7436], ["N", 0.0119, 0.0276, 0.3385], ["O", 0.4477, 0.2002, 0.9388], ["Hf", 0.6139, 0.0044, 0.08], ["N", 0.6471, 0.1507, 0.6833], ["O", 0.2665, 0.3594, 0.1274], ["O", 0.6573, 0.8233, 0.8182], ["O", 0.8212, 0.8869, 0.3736], ["O", 0.5863, 0.5286, 0.3978], ["Hf", 0.3006, 0.7027, 0.048], ["Si", 0.1333, 0.693, 0.8086], ["Si", 0.1328, 0.8784, 0.6328], ["Si", 0.0253, 0.3748, 0.2522], ["O", 0.5289, 0.4453, 0.9358], ["O", 0.299, 0.8743, 0.0717], ["Hf", 0.5227, 0.1124, 0.3355], ["Si", 0.2157, 0.9893, 0.0719], ["O", 0.3459, 0.0712, 0.7713], ["Hf", 0.8736, 0.6388, 0.8522], ["O", 0.3858, 0.7357, 0.5317], ["Hf", 0.69, 0.2664, 0.5456], ["O", 0.1691, 0.7432, 0.678], ["O", 0.4898, 0.9898, 0.6097], ["O", 0.5978, 0.7899, 0.3399], ["Hf", 0.514, 0.7987, 0.8958], ["O", 0.7549, 0.7408, 0.2055], ["O", 0.5885, 0.2889, 0.4073], ["Hf", 0.0319, 0.8591, 0.356], ["O", 0.9095, 0.4571, 0.8775], ["N", 0.2622, 0.6847, 0.8745], ["O", 0.7906, 0.6696, 0.4227], ["O", 0.8489, 0.2194, 0.4518], ["O", 0.1772, 0.1451, 0.5039], ["O", 0.7059, 0.3461, 0.8223], ["O", 0.5339, 0.3299, 0.1283], ["Si", 0.0099, 0.2762, 0.0194], ["O", 0.7079, 0.9113, 0.624], ["O", 0.718, 0.5748, 0.8296], ["O", 0.4859, 0.9796, 0.9313], ["Si", 0.1486, 0.2659, 0.5679], ["Si", 0.0357, 0.1156, 0.2204], ["Hf", 0.5626, 0.7071, 0.1726], ["O", 0.8813, 0.1219, 0.1972], ["O", 0.6424, 0.6907, 0.6175], ["O", 0.3551, 0.4914, 0.2943], ["Si", 0.9156, 0.3445, 0.4523], ["O", 0.0507, 0.3448, 0.4953], ["N", 0.6621, 0.0825, 0.4681], ["O", 0.2197, 0.5843, 0.1262], ["Si", 0.5945, 0.4337, 0.0579]]}, "run_times": ["r²SCAN and HSE06 on the channel's crystal in our DFT code (8 atoms): 8 s on 16 vCPUs (Intel Xeon).", "melt, quench and vibrations of the glass with PET-MAD, 6 runs (110 atoms): 925 to 1,493 s each on 4 vCPUs (Intel Xeon).", "r²SCAN relaxation of the glass in our DFT code, 6 runs (110 atoms): 160 to 501 s each on 16 vCPUs (AMD EPYC).", "levels of the glass in our DFT code, once with HSE06 and twice with dielectric-dependent PBE0, 6 runs (110 atoms): 530 to 707 s each on 16 vCPUs (AMD EPYC, Intel Xeon).", "melt and quench of the insulator on the channel with PET-MAD, 10 runs (284 atoms): 623 to 2,651 s each on 16 vCPUs (AMD EPYC, Intel Xeon).", "r²SCAN relaxation of the stack in our DFT code, 10 runs (380 atoms): 234 to 429 s each on 16 vCPUs (AMD EPYC, Intel Xeon)."]}